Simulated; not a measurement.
{"formula": "Tl2Te", "space_group": "C2/c", "property": "Bader charges", "method": {"name": "r²SCAN+rVV10, with Bader's analysis of the density", "program": "our DFT code", "known_error": "In our tests on over 100 crystals, our DFT code's and VASP's mean charges of an element differed by 0.01 e in the median, and by about 0.3 e at most, in perchlorates, where our DFT code's match a calculation with all the electrons."}, "notes": ["Sites are numbered by element in the order of the structure's list, and are given only where an element's atoms differ by 0.05 e or more.", "A Bader charge is not an oxidation state: in a salt it's usually smaller, and in an alloy it also counts how the atoms share the space.", "Our own script averages the atoms' charges, and gives any maximum of the density on a bond between two like atoms of a non-metal or metalloid to those atoms.", "The values leave out spin–orbit coupling.", "The remaining notes are on the crystal's structure and ground state.", "Without spin–orbit coupling, a narrow gap in r²SCAN+rVV10 of a compound of Sb, Te, Hg or Tl can be too wide as well as too narrow.", "With spin–orbit coupling a gap in r²SCAN+rVV10 is usually too narrow, so it needn't be nearer the real one than the gap without."], "caution": "The crystal's structure or ground state is in some doubt; see the notes after the results.", "structure": {"cell": {"a": 15.772, "b": 9.006, "c": 31.335, "beta": 100.61}, "sites": [["Tl", "8f", 0.0074, 0.2342, 0.1447], ["Tl", "8f", 0.0407, 0.2641, 0.8083], ["Tl", "8f", 0.0853, 0.0987, 0.5867], ["Tl", "8f", 0.0845, 0.4141, 0.93], ["Tl", "8f", 0.105, 0.4374, 0.2398], ["Tl", "8f", 0.1343, 0.4725, 0.0374], ["Tl", "8f", 0.1424, 0.0768, 0.0005], ["Tl", "8f", 0.1471, 0.0488, 0.6962], ["Tl", "8f", 0.1971, 0.0941, 0.3126], ["Tl", "8f", 0.2113, 0.2357, 0.438], ["Tl", "8f", 0.2201, 0.2353, 0.1209], ["Te", "4e", 0, 0.0975, 0.25], ["Te", "8f", 0.0332, 0.2447, 0.4838], ["Te", "8f", 0.1001, 0.4187, 0.6286], ["Te", "8f", 0.1132, 0.0682, 0.895], ["Te", "8f", 0.1603, 0.4288, 0.3522], ["Te", "8f", 0.2326, 0.2538, 0.7741]], "relaxed_in": "r²SCAN+rVV10", "starting_structure": "a measured one from the Crystallography Open Database"}, "values": {"mean_charges_e": {"Tl": 0.36, "Te": -0.72}, "charges_of_unlike_sites_e": {"Tl1": 0.39, "Tl2": 0.4, "Tl3": 0.35, "Tl4": 0.32, "Tl5": 0.38, "Tl6": 0.32, "Tl7": 0.35, "Tl8": 0.37, "Tl9": 0.39, "Tl10": 0.36, "Tl11": 0.37, "Te1": -0.78, "Te2": -0.76, "Te3": -0.71, "Te4": -0.72, "Te5": -0.72, "Te6": -0.69}, "mean_basin_volumes_Å3": {"Tl": 30.4, "Te": 38.6}}, "ground_state": {"method": "r²SCAN+rVV10", "program": "our DFT code", "energy_above_hull_meV_per_atom": 0, "magnetic_order": "none"}, "notes_on_the_results": {"notes": ["The remaining notes are on the crystal's structure and ground state.", "The ground state's band edges weren't searched for again with spin–orbit coupling, so its gap with that may be too wide."]}, "run_times": {"this_property": ["Our DFT code, r²SCAN+rVV10 single point with Bader charges (66 atoms, 16 k-points): 2.7 min on 16 vCPUs (Intel Xeon)."]}}